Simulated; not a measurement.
{"formula": "C8H16Cl5NbO2", "space_group": "P-1", "property": "electric field gradients and quadrupole couplings", "method": {"name": "r²SCAN+rVV10", "program": "dft", "known_error": "In our tests on 74 crystals, 83 quadrupole couplings of various elements lay typically 10% from the measured ones, and within 25% four times in five, though small ones can be far off."}, "notes": ["The gradients are for atoms at rest. Vzz is the tensor's principal value of largest size. A coupling is the size of eQVzz/h, for the isotope's tabulated quadrupole moment Q (Stone, IAEA, INDC(NDS)-0833, 2021). A site's number counts its element's sites in the structure's order.", "Our tests had no ²H. Where water or a CH₃, NH₃ or NH₄ group turns, a measured coupling is an average, and can be far smaller.", "The remaining notes are on the crystal's structure and ground state.", "In a crystal of molecules, the gap in r²SCAN+rVV10 was typically 35 to 45% narrower than by G₀W₀ in our tests."], "caution": "Some of these results are doubtful; see the notes after them.", "structure": {"cell": {"a": 6.539, "b": 8.752, "c": 13.491, "alpha": 86.42, "beta": 89.29, "gamma": 76.56}, "sites": [["Nb", "2i", 0.1531, 0.2199, 0.2275], ["H", "2i", 0.0055, 0.2901, 0.8393], ["H", "2i", 0.0562, 0.0925, 0.8011], ["H", "2i", 0.1002, 0.887, 0.9684], ["H", "2i", 0.1918, 0.6779, 0.9781], ["H", "2i", 0.2158, 0.1415, 0.8959], ["H", "2i", 0.2259, 0.6046, 0.4553], ["H", "2i", 0.2204, 0.7879, 0.5079], ["H", "2i", 0.2177, 0.2461, 0.5669], ["H", "2i", 0.2128, 0.4481, 0.872], ["H", "2i", 0.349, 0.7978, 0.9159], ["H", "2i", 0.3779, 0.5856, 0.3012], ["H", "2i", 0.4041, 0.6225, 0.5514], ["H", "2i", 0.4072, 0.1654, 0.477], ["H", "2i", 0.4063, 0.0751, 0.5994], ["H", "2i", 0.4332, 0.3063, 0.9154], ["H", "2i", 0.4698, 0.4801, 0.8487], ["C", "2i", 0.1258, 0.1831, 0.828], ["C", "2i", 0.1892, 0.7849, 0.9312], ["C", "2i", 0.3221, 0.6786, 0.4835], ["C", "2i", 0.3823, 0.1871, 0.5552], ["C", "2i", 0.3756, 0.3927, 0.8539], ["C", "2i", 0.3832, 0.3125, 0.7607], ["C", "2i", 0.4755, 0.7174, 0.4103], ["C", "2i", 0.4819, 0.6611, 0.3174], ["O", "2i", 0.0895, 0.7758, 0.8412], ["O", "2i", 0.2654, 0.2145, 0.7493], ["Cl", "2i", 0.0168, 0.4295, 0.3317], ["Cl", "2i", 0.0952, 0.0395, 0.3561], ["Cl", "2i", 0.2095, 0.4136, 0.0992], ["Cl", "2i", 0.3134, 0.01, 0.1219], ["Cl", "2i", 0.5041, 0.2072, 0.2823]], "relaxed_in": "r²SCAN+rVV10", "starting_structure": "a measured one from the Crystallography Open Database"}, "values": {"sites": {"Nb": {"Vzz_1e21_V_per_m2": -13.3, "asymmetry": 0.09, "isotope": "93Nb", "quadrupole_coupling_size_MHz": 103, "highest_NQR_line_MHz": 17.1}, "H1": {"Vzz_1e21_V_per_m2": 2.66, "asymmetry": 0.1, "isotope": "2H", "quadrupole_coupling_size_MHz": 0.184, "highest_NQR_line_MHz": 0.143}, "H2": {"Vzz_1e21_V_per_m2": 2.76, "asymmetry": 0.1, "isotope": "2H", "quadrupole_coupling_size_MHz": 0.191, "highest_NQR_line_MHz": 0.148}, "H3": {"Vzz_1e21_V_per_m2": 2.71, "asymmetry": 0.08, "isotope": "2H", "quadrupole_coupling_size_MHz": 0.187, "highest_NQR_line_MHz": 0.144}, "H4": {"Vzz_1e21_V_per_m2": 2.65, "asymmetry": 0.09, "isotope": "2H", "quadrupole_coupling_size_MHz": 0.183, "highest_NQR_line_MHz": 0.142}, "H5": {"Vzz_1e21_V_per_m2": 2.68, "asymmetry": 0.1, "isotope": "2H", "quadrupole_coupling_size_MHz": 0.185, "highest_NQR_line_MHz": 0.144}, "H6": {"Vzz_1e21_V_per_m2": 2.78, "asymmetry": 0.04, "isotope": "2H", "quadrupole_coupling_size_MHz": 0.192, "highest_NQR_line_MHz": 0.146}, "H7": {"Vzz_1e21_V_per_m2": 2.71, "asymmetry": 0.04, "isotope": "2H", "quadrupole_coupling_size_MHz": 0.187, "highest_NQR_line_MHz": 0.142}, "H8": {"Vzz_1e21_V_per_m2": 2.77, "asymmetry": 0.04, "isotope": "2H", "quadrupole_coupling_size_MHz": 0.192, "highest_NQR_line_MHz": 0.146}, "H9": {"Vzz_1e21_V_per_m2": 2.69, "asymmetry": 0.05, "isotope": "2H", "quadrupole_coupling_size_MHz": 0.186, "highest_NQR_line_MHz": 0.142}, "H10": {"Vzz_1e21_V_per_m2": 2.67, "asymmetry": 0.09, "isotope": "2H", "quadrupole_coupling_size_MHz": 0.184, "highest_NQR_line_MHz": 0.142}, "H11": {"Vzz_1e21_V_per_m2": 2.8, "asymmetry": 0.12, "isotope": "2H", "quadrupole_coupling_size_MHz": 0.193, "highest_NQR_line_MHz": 0.151}, "H12": {"Vzz_1e21_V_per_m2": 2.73, "asymmetry": 0.04, "isotope": "2H", "quadrupole_coupling_size_MHz": 0.189, "highest_NQR_line_MHz": 0.144}, "H13": {"Vzz_1e21_V_per_m2": 2.77, "asymmetry": 0.04, "isotope": "2H", "quadrupole_coupling_size_MHz": 0.191, "highest_NQR_line_MHz": 0.146}, "H14": {"Vzz_1e21_V_per_m2": 2.71, "asymmetry": 0.03, "isotope": "2H", "quadrupole_coupling_size_MHz": 0.187, "highest_NQR_line_MHz": 0.142}, "H15": {"Vzz_1e21_V_per_m2": 2.73, "asymmetry": 0.04, "isotope": "2H", "quadrupole_coupling_size_MHz": 0.189, "highest_NQR_line_MHz": 0.143}, "H16": {"Vzz_1e21_V_per_m2": 2.74, "asymmetry": 0.05, "isotope": "2H", "quadrupole_coupling_size_MHz": 0.19, "highest_NQR_line_MHz": 0.145}, "C1": {"Vzz_1e21_V_per_m2": 5.65, "asymmetry": 0.11}, "C2": {"Vzz_1e21_V_per_m2": 4.84, "asymmetry": 0.05}, "C3": {"Vzz_1e21_V_per_m2": 0.79, "asymmetry": 0.78}, "C4": {"Vzz_1e21_V_per_m2": 1.02, "asymmetry": 0.95}, "C5": {"Vzz_1e21_V_per_m2": 1.1, "asymmetry": 0.95}, "C6": {"Vzz_1e21_V_per_m2": -4.99, "asymmetry": 0.98}, "C7": {"Vzz_1e21_V_per_m2": 6.24, "asymmetry": 0.07}, "C8": {"Vzz_1e21_V_per_m2": 1.23, "asymmetry": 0.82}, "O1": {"Vzz_1e21_V_per_m2": 11.3, "asymmetry": 0.06, "isotope": "17O", "quadrupole_coupling_size_MHz": 6.99, "highest_NQR_line_MHz": 2.1}, "O2": {"Vzz_1e21_V_per_m2": 14.8, "asymmetry": 0.08, "isotope": "17O", "quadrupole_coupling_size_MHz": 9.18, "highest_NQR_line_MHz": 2.75}, "Cl1": {"Vzz_1e21_V_per_m2": 8.62, "asymmetry": 0.03, "Vzz_axis": "towards a neighbouring Nb", "isotope": "35Cl", "quadrupole_coupling_size_MHz": 17.0, "highest_NQR_line_MHz": 8.51}, "Cl2": {"Vzz_1e21_V_per_m2": 7.79, "asymmetry": 0.32, "Vzz_axis": "towards a neighbouring Nb", "isotope": "35Cl", "quadrupole_coupling_size_MHz": 15.4, "highest_NQR_line_MHz": 7.83}, "Cl3": {"Vzz_1e21_V_per_m2": 9.33, "asymmetry": 0.5, "Vzz_axis": "towards a neighbouring Nb", "isotope": "35Cl", "quadrupole_coupling_size_MHz": 18.4, "highest_NQR_line_MHz": 9.59}, "Cl4": {"Vzz_1e21_V_per_m2": 9.43, "asymmetry": 0.58, "Vzz_axis": "towards a neighbouring Nb", "isotope": "35Cl", "quadrupole_coupling_size_MHz": 18.6, "highest_NQR_line_MHz": 9.83}, "Cl5": {"Vzz_1e21_V_per_m2": 8.04, "asymmetry": 0.23, "Vzz_axis": "towards a neighbouring Nb", "isotope": "35Cl", "quadrupole_coupling_size_MHz": 15.9, "highest_NQR_line_MHz": 8.01}}}, "ground_state": {"method": "r²SCAN+rVV10", "program": "dft", "energy_above_hull_meV_per_atom": 90, "magnetic_order": "none"}, "notes_on_the_results": {"notes": ["By Löwdin's projections, Cl1's p orbital along the axis of Vzz holds 1.71 electrons, and the two across it 1.86 each on average; Cl3's p orbital along the axis of Vzz holds 1.72 electrons, and the two across it 1.88 each on average; Cl4's p orbital along the axis of Vzz holds 1.72 electrons, and the two across it 1.88 each on average. These counts move charge from anions to cations, so they compare only between sites with like neighbours, and to about 0.03 electron. In our tests an imbalance of under 0.2 electron followed the gradient poorly.", "Where the asymmetry is near 1, Vzz's sign and axis say little."]}, "run_times": {"this_property": ["r²SCAN+rVV10 single point with electric field gradients (64 atoms, 60 k-points): 46 s on 16 vCPUs (Intel Xeon).", "r²SCAN+rVV10 single point (64 atoms, 60 k-points): 34 s on 16 vCPUs (AMD EPYC).", "Together these used 21 vCPU-minutes."]}}